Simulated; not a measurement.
{"formula": "Ba3YSb3", "space_group": "C2/c", "property": "spin–orbit splittings at the band edges", "method": {"name": "r²SCAN with spin–orbit coupling", "program": "dft", "known_error": "In our tests on 11 semiconductors with no atom heavier than tellurium, r²SCAN's split-off energies were typically 5% under the measured ones (in Carrier and Wei, arXiv:cond-mat/0403409), while its gaps are usually too narrow, and its spin splittings have had only one test against measurement (Sakano et al., arXiv:1205.3005)."}, "notes": ["The bands, and so the gap, were made self-consistent with spin–orbit coupling, with no atom moved.", "The crystal has an inversion, which with time reversal keeps every level twofold, so no band's spins are split.", "Coordinates of k are in the reciprocal axes of the conventional cell.", "The remaining notes are on the crystal's structure and ground state.", "Without spin–orbit coupling, a narrow gap in r²SCAN+rVV10 of a compound of Sb, Te, Hg or Tl can be too wide as well as too narrow."], "structure": {"cell": {"a": 10.601, "b": 13.646, "c": 8.612, "beta": 119.89}, "sites": [["Ba", "4a", 0, 0, 0], ["Ba", "8f", 0.1668, 0.2925, 0.1966], ["Y", "4e", 0, 0.5591, 0.25], ["Sb", "4e", 0, 0.7873, 0.25], ["Sb", "8f", 0.2017, 0.4312, 0.5707]], "relaxed_in": "r²SCAN+rVV10", "starting_structure": "a guess, made by putting other elements into another crystal's structure, and relaxing or resizing it with learned potentials"}, "values": {"r²SCAN_gap_without_the_coupling_eV": 0.56, "r²SCAN_gap_with_the_coupling_eV": 0.51, "valence_top_at": "Γ", "conduction_bottom_at": "zone-boundary point k = (0, 1, 0)", "valence_spin_splitting_meV": 0, "valence_spin_splitting_coefficient_α_eV_Å": 0, "conduction_spin_splitting_meV": 0, "conduction_spin_splitting_coefficient_α_eV_Å": 0}, "ground_state": {"method": "r²SCAN+rVV10", "program": "dft", "energy_above_hull_meV_per_atom": 0, "magnetic_order": "none"}, "notes_on_the_results": {"notes": ["Without the coupling, neither edge is a threefold level that lies clear of the other bands, so no split-off energy is given."]}, "run_times": {"this_property": ["r²SCAN single point (14 atoms, 3×3×3 k-mesh): 13 s on 4 vCPUs (AMD EPYC).", "r²SCAN single point (14 atoms, 80 k-points): 12 s on 16 vCPUs (AMD EPYC).", "r²SCAN single point with band energies (14 atoms, 45 k-points, bands at 97 k-points): 22 s on 16 vCPUs (AMD EPYC).", "r²SCAN single point with band energies (14 atoms, 45 k-points, bands at 10 k-points): 24 s on 4 vCPUs (AMD EPYC).", "r²SCAN+SOC single point with band energies (14 atoms, 36 k-points, with a search for the band edges over many further k-points): 52 s on 16 vCPUs (AMD EPYC).", "Together these used 25 vCPU-minutes."]}}